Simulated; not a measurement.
{"formula": "K4Si23", "space_group": "Pm-3n", "property": "sound speeds, the Debye temperature, and rough estimates of the thermal conductivity", "method": {"name": "Christoffel's equation for sound, starting from the crystal as relaxed in optB88-vdW", "program": "VASP 6.6.1", "run_in": "optB88-vdW", "by_quantity": ["Debye temperature, longitudinal speed of sound, transverse speed of sound: optB88-vdW, from the elastic constants"], "in_general": "The elastic constants, from strained cells in the ground state's own method, give the speeds and the Debye temperature. Cahill's model gives the conductivity of a glass, and Slack's formula a rough one for the crystal, with no scattering calculated and the anharmonicity guessed from Poisson's ratio. In our test on 51 measured crystals, with r²SCAN's elastic constants, Slack's was typically off by a factor of 2.6, either way. The ground state's own program gives the stresses. Our own scripts fit the elastic constants to them, and apply the published formulas."}, "structure": {"cell": {"a": 10.342}, "sites": [["K", "2a", 0, 0, 0], ["K", "6c", 0.25, 0, 0.5], ["Si", "6d", 0.25, 0.5, 0], ["Si", "16i", 0.1849, 0.1849, 0.1849], ["Si", "24k", 0, 0.1184, 0.3068]], "relaxed_in": "optB88-vdW", "starting_structure": "a calculated one from the Materials Project"}, "values": {"longitudinal_sound_speed_of_a_polycrystal_in_km/s": 7.58, "shear_sound_speed_of_a_polycrystal_in_km/s": 4.58, "Debye_mean_of_the_sound_speeds_in_km/s": 5.06, "highest_sound_speed_in_any_direction_in_km/s": 7.73, "lowest_sound_speed_in_any_direction_in_km/s": 4.32, "acoustic_impedance_of_a_polycrystal_in_MRayl": 18.3, "Debye_temperature_from_the_elastic_constants_in_K": 551, "least_lattice_thermal_conductivity_at_300_K_by_Cahill's_model_in_W/(m_K)": 1.03, "lattice_thermal_conductivity_at_300_K_by_Slack's_formula_in_W/(m_K)": null}, "notes_on_the_results": {"notes": ["Sound, from the elastic constants by VASP's optB88-vdW: in a polycrystal 7.58 km/s lengthwise and 4.58 in shear, from a bulk modulus of 70.8 GPa, a shear modulus of 50.6 GPa and a density of 2.41 g/cm³. Its acoustic impedance is 18.3 MRayl.", "The three waves' speeds in km/s are 7.36, 4.77 and 4.77 along a. Over all directions they range from 4.32 to 7.73.", "Debye temperature: 551 K, from a mean speed of 5.06 km/s, which is over the single crystal's directions and weights the slowest waves most.", "Cahill's model gives 1.03 W/(m K) at 300 K for the conductivity that its lattice would have as a glass, which is roughly the least that it could have.", "In optB88-vdW it is a metal, whose electrons carry and scatter heat, so Slack's estimate is left out."]}, "run_times": {"this_calculation": ["The learned potential PET-OMat, finite-difference Hessian to precondition DFT's relaxation, 2 runs (54 atoms): 18 s each on 4 vCPUs (Intel Xeon).", "VASP, optB88-vdW relaxation in a fixed cell for the elastic constants, 2 runs (54 atoms, 6×6×6 k-mesh): 1.7 h (5 steps) and 1.9 h (4 steps) on 32 vCPUs (AMD EPYC).", "Together these used 118 vCPU-hours."]}}